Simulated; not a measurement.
{"formula": "Ba2Au3As", "space_group": "Fmmm", "property": "plasma frequency and Fermi velocity", "method": {"name": "r²SCAN", "program": "The DFT code and BoltzTraP2 26.3.1", "known_error": "In our tests on 28 metals, its plasma frequencies missed the measured ones by 13% in the median and were mostly too high, most of all in the magnets Fe and FeSn, at 1.7 and 2.6 times the measured."}, "notes": ["BoltzTraP2 interpolated the bands from 724 irreducible k-points. The sums over the Fermi surface are at 300 K, without spin–orbit coupling. The plasma frequency is Drude's, unscreened. All electrons are taken to have one mean free path λ, which isn't calculated. Correlations that make electrons heavier are left out."], "structure": {"cell": {"a": 8.751, "b": 9.392, "c": 16.412}, "sites": [["Ba", "8f", 0.25, 0.25, 0.25], ["Ba", "8g", 0.2398, 0, 0], ["Au", "8i", 0, 0, 0.1701], ["Au", "16m", 0, 0.2412, 0.4151], ["As", "8i", 0, 0, 0.3339]], "relaxed_in": "r²SCAN", "starting_structure": "a calculated one from the Alexandria database"}, "values": {"plasma_frequency_eV": 2.69, "rms_fermi_velocity_1e5_m_per_s": 4.91, "resistivity_times_mean_free_path_1e-16_ohm_m2": 40.2, "lowest_plasma_frequency_eV": 1.13, "highest_plasma_frequency_eV": 3.21, "resistivity_times_mean_free_path_along_best_axis_1e-16_ohm_m2": 28.6, "resistivity_times_mean_free_path_along_worst_axis_1e-16_ohm_m2": 151}, "ground_state": {"method": "r²SCAN", "program": "dft", "energy_above_hull_meV_per_atom": 38, "magnetic_order": "none"}, "notes_on_the_results": {"notes": ["The plasma frequency is 3.21 eV along c, 3.17 along b and 1.13 along a, with a root mean square of 2.69. On their own k-mesh, these sums have 0.32 states per eV and atom at the Fermi level.", "The resistivity times λ is 28.6 × 10⁻¹⁶ Ω m² along c, 30.2 along b and 151 along a, with a harmonic mean of 40.2."]}, "run_times": {"this_property": ["r²SCAN single point with band energies, 7 runs (12 atoms, 147 k-points): from 13 s (bands at 50 k-points) to 55 s (bands at 724 k-points) on 16 vCPUs (AMD EPYC), summing to 3.9 min.", "BoltzTraP2, band interpolation and Boltzmann transport, 4 runs (12 atoms): from 4 s (3 bands, 50 irreducible k-points) to 6 s (4 bands, 724 irreducible k-points) on 4 vCPUs (AMD EPYC), summing to 22 s.", "Together these used 63 vCPU-minutes."]}}